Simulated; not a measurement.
{"formula": "TlBS2", "space_group": "R-3m", "property": "Seebeck coefficient against doping and temperature", "of": {"carriers": "holes"}, "method": {"name": "Boltzmann equation at a constant relaxation time, on HSE06's bands with spin–orbit coupling, as our own script fitted them to its levels and r²SCAN's", "program": "The DFT code and BoltzTraP2 26.3.1", "known_error": "In our only tests with gaps over 1 eV in r²SCAN, on three oxides and TiCoSb, whose gaps reach 2.2 eV, it fell short of all 14 measured coefficients, typically by a third."}, "notes": ["BoltzTraP2 interpolated the bands from 135 k-points that symmetry leaves distinct, and misses further points near the edges by about 2 meV.", "Each mass is that of one parabolic band with as many holes and the same conductivity or Seebeck coefficient.", "The values without an axis are for grains of all orientations side by side.", "While one sign of carrier conducts, the coefficient depends on how the relaxation time changes with energy, and not on its length. The second set of values has scattering in proportion to the density of states, which in doped crystals missed measurements by more, nearly always falling short, and sometimes had the wrong sign.", "Doping only moves the Fermi level in the static crystal's bands, which is crude at 10²¹ per cm³. Phonon drag and polarons are left out, and whether the crystal can be so doped or so heated isn't calculated.", "The remaining notes are on the crystal's structure and ground state.", "The gap in r²SCAN is typically 20 to 30% too narrow, by our tests."], "caution": "Some of these results are doubtful; see the notes after them.", "structure": {"cell": {"a": 10.01, "c": 17.75}, "sites": [["Tl", "18h", 0.1338, 0.8662, 0.0919], ["B", "18h", 0.1022, 0.8978, 0.2959], ["S", "18h", 0.1062, 0.8938, 0.7375], ["S", "18h", 0.1256, 0.8744, 0.4056]], "relaxed_in": "r²SCAN", "starting_structure": "a measured one from the Crystallography Open Database"}, "values": {"net_doping_per_cm3": [1e+18, 1e+19, 1e+20, 1e+21], "seebeck_coefficient_microvolt_per_K": {"300 K": [701, 503, 307, 123], "600 K": [766, 567, 369, 172], "900 K": [797, 598, 400, 201]}, "seebeck_coefficient_with_scattering_by_density_of_states_microvolt_per_K": {"300 K": [640, 442, 252, 109], "600 K": [740, 542, 346, 158], "900 K": [780, 582, 384, 188]}, "seebeck_coefficient_by_axis_microvolt_per_K": {"a": {"300 K": [704, 506, 310, 122], "600 K": [766, 567, 369, 172], "900 K": [797, 598, 400, 201]}, "c": {"300 K": [692, 494, 298, 127], "600 K": [766, 567, 369, 174], "900 K": [797, 598, 400, 201]}}, "conductivity_over_relaxation_time_1e18_per_ohm_m_s": {"300 K": [0.013, 0.13, 1.3, 11], "600 K": [0.01, 0.1, 0.99, 9.0], "900 K": [0.0082, 0.082, 0.81, 7.6]}, "conductivity_over_relaxation_time_by_axis_1e18_per_ohm_m_s": {"a": {"300 K": [0.016, 0.16, 1.5, 13], "600 K": [0.012, 0.12, 1.2, 11], "900 K": [0.0096, 0.096, 0.95, 8.9]}, "c": {"300 K": [0.0091, 0.091, 0.87, 6.8], "600 K": [0.0066, 0.066, 0.65, 5.9], "900 K": [0.0054, 0.054, 0.54, 5.0]}}, "fermi_level_below_the_valence_band_top_eV": {"300 K": [-0.15, -0.09, -0.03, 0.05], "600 K": [-0.36, -0.24, -0.12, 0.02], "900 K": [-0.58, -0.4, -0.22, -0.03]}, "conductivity_mass_in_electron_masses": {"300 K": [2.1, 2.1, 2.2, 2.6], "600 K": [2.8, 2.8, 2.8, 3.1], "900 K": [3.4, 3.4, 3.5, 3.7]}, "seebeck_mass_in_electron_masses": {"300 K": [5.0, 5.0, 5.0, 4.7], "600 K": [4.1, 4.1, 4.1, 3.8], "900 K": [3.5, 3.5, 3.5, 3.2]}, "highest_power_factor_over_relaxation_time_1e10_W_per_m_K2_s": {"300 K": 19, "600 K": 27, "900 K": 31}, "doping_at_that_power_factor_per_cm3": {"300 K": 5e+20, "600 K": 9e+20, "900 K": 1e+21}, "seebeck_coefficient_at_that_power_factor_microvolt_per_K": {"300 K": 173, "600 K": 185, "900 K": 201}, "gap_of_these_bands_eV": 2.39}, "ground_state": {"method": "r²SCAN", "program": "dft", "energy_above_hull_meV_per_atom": 0, "magnetic_order": "none"}, "notes_on_the_results": {"notes": ["The bands are r²SCAN's, corrected by a fit to HSE06's own levels at 33 k-points. Near the edges the fit misses a point that is left out of it by about 6 meV, on average.", "The bands have a gap of 2.39 eV, against a gap of 1.99 eV in r²SCAN with spin–orbit coupling.", "Within 0.3 eV of their top, the valence bands have maxima at a point near k = (0, 0.42, 0.4) (6 valleys) and at a point near k = (0, 0.48, 0.71) (6 valleys, 0.22 eV lower). Here k is in the reciprocal axes of the conventional cell. Valleys with a barrier of under 15 meV between them count as one.", "The highest power factor is sought among the dopings of 10¹⁷ to 10²¹ per cm³ that give the coefficient the carriers' own sign, and leave the Fermi level within 0.5 eV of the gap. At 900 K it is still rising at one of those limits."]}, "run_times": {"this_property": ["r²SCAN+SOC single point with band energies, 7 runs (24 atoms, 3×3×3 k-mesh): from 8 s (bands at 6 k-points) to 74 s (bands at 50 k-points) on 16 vCPUs, summing to 3.0 min.", "Gaussian-process model of a hybrid's correction to the bands, 3 runs: 1 to 2 s each on 4 vCPUs (AMD EPYC), summing to 5 s.", "HSE06+SOC single point with band energies, 3 runs (24 atoms, 9 k-points, light settings): from 3.6 min (bands at 9 k-points) to 4.4 min (bands at 12 k-points) on 32 vCPUs (Intel Xeon), summing to 12 min.", "BoltzTraP2, band interpolation and Boltzmann transport (24 atoms, 15 bands, 135 irreducible k-points): 4 s on 4 vCPUs (AMD EPYC).", "BoltzTraP2, band interpolation and search for valleys (24 atoms, 15 bands, 135 irreducible k-points): 2 s on 4 vCPUs (AMD EPYC).", "Together these used 7.0 vCPU-hours."]}}